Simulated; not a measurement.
{"formula": "YNb2Fe2", "space_group": "I4/mmm", "property": "altermagnetism and spin splitting", "method": {"name": "r²SCAN", "program": "dft", "known_error": "Its classing of a given order agreed with a second analysis for all 137 antiferromagnets in our tests, so it is as sure as the calculated order and structure."}, "notes": ["The remaining notes are on the crystal's structure and ground state.", "r²SCAN puts the magnetic metals Cr, Fe and Co too low in energy beside many of their compounds, so one that has been made can seem unstable, most of all where that element is among its competing phases.", "r²SCAN can give a metal moments that are too large, or that the real one lacks, and can choose the wrong order."], "values": {"is_altermagnet": false, "largest_spin_moment_within_a_sphere_μB": 1.49}, "structure": {"cell": {"a": 4.256, "c": 9.992}, "sites": [["Y", "2a", 0, 0, 0], ["Nb", "4d", 0, 0.5, 0.25], ["Fe", "4e", 0, 0, 0.3864]], "relaxed_in": "r²SCAN", "starting_structure": "a calculated one from the Alexandria database"}, "ground_state": {"method": "r²SCAN", "program": "dft", "energy_above_hull_meV_per_atom": 181, "magnetic_order": "antiferromagnetic"}, "notes_on_the_results": {"notes": ["In the calculated order, spins are opposed in all of the Fe–Fe pairs at 2.27 Å. The real crystal's pattern can be another.", "It isn't an altermagnet, since an inversion takes one spin's atoms to the other's, which makes the two spins' bands the same at every k-point. None of the orders that were searched is one."]}}